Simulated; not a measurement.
{"formula": "ZrIrGa", "space_group": "P-62m", "property": "plasma frequency and Fermi velocity", "method": {"name": "r²SCAN", "program": "The DFT code and BoltzTraP2 26.3.1", "known_error": "In our tests on 28 metals, its plasma frequencies missed the measured ones by 13% in the median and were mostly too high, most of all in the magnets Fe and FeSn, at 1.7 and 2.6 times the measured."}, "notes": ["BoltzTraP2 interpolated the bands from 120 irreducible k-points. The sums over the Fermi surface are at 300 K, without spin–orbit coupling. The plasma frequency is Drude's, unscreened. All electrons are taken to have one mean free path λ, which isn't calculated. Correlations that make electrons heavier are left out."], "structure": {"cell": {"a": 7.205, "c": 3.435}, "sites": [["Zr", "3f", 0.3968, 0, 0], ["Ir", "1a", 0, 0, 0], ["Ir", "2d", "1/3", "2/3", 0.5], ["Ga", "3g", 0.7326, 0, 0.5]], "relaxed_in": "r²SCAN", "starting_structure": "a calculated one from the Alexandria database"}, "values": {"plasma_frequency_eV": 3.51, "rms_fermi_velocity_1e5_m_per_s": 4.1, "resistivity_times_mean_free_path_1e-16_ohm_m2": 18.2, "lowest_plasma_frequency_eV": 2.47, "highest_plasma_frequency_eV": 4.98, "resistivity_times_mean_free_path_along_best_axis_1e-16_ohm_m2": 10.5, "resistivity_times_mean_free_path_along_worst_axis_1e-16_ohm_m2": 28.6}, "ground_state": {"method": "r²SCAN", "program": "dft", "energy_above_hull_meV_per_atom": 0, "magnetic_order": "none"}, "notes_on_the_results": {"notes": ["The plasma frequency is 2.47 eV in the ab plane and 4.98 along c, with a root mean square of 3.51. On their own k-mesh, these sums have 0.48 states per eV and atom at the Fermi level.", "The resistivity times λ is 28.6 × 10⁻¹⁶ Ω m² in the ab plane and 10.5 along c, with a harmonic mean of 18.2."]}, "run_times": {"this_property": ["r²SCAN single point with band energies, 2 runs (9 atoms, 432 k-points): 26 s (bands at 64 k-points) and 33 s (bands at 120 k-points) on 4 vCPUs (AMD EPYC).", "r²SCAN single point with band energies (9 atoms, 432 k-points, bands at 320 k-points): 21 s on 16 vCPUs (AMD EPYC).", "BoltzTraP2, band interpolation and Boltzmann transport, 2 runs (9 atoms, 6 bands): 8 s (120 irreducible k-points) and 10 s (64 irreducible k-points) on 4 vCPUs (AMD EPYC).", "Together these used 11 vCPU-minutes."]}}